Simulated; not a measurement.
{"formula": "C8H8INO4S", "space_group": "P-1", "property": "relaxed structure and formation energy", "method": {"name": "r²SCAN+rVV10", "program": "dft", "known_error": "On molecular and organic crystals with hydrogen in our tests, none with a Hubbard U, it put 14 formation energies 0.1 eV per atom below their measured enthalpies, and made volumes 5% too small, on average. Its competing phases and elements may have used any of our builds. Put on one zero, their energies agreed within 0.13 meV per atom in nine of ten, but about one magnetic run in fifty ended in another state."}, "notes": ["The values with spin–orbit coupling rest on a further run, with no atom moved. All the others leave it out.", "The hull is built from a list of measured and predicted phases of these elements, in the same method. Most of those were relaxed by a learned potential and then loosely by DFT, which in a few left the potential's cell as it was.", "The formation energy leaves out zero-point energy, which matters with so much hydrogen, and in our tests those of compounds rich in N–H bonds lay 0.06 to 0.19 eV per atom below their measured enthalpies.", "The cohesive energy is relative to free atoms, and not to free molecules.", "An organic compound can lie far above the hull and still keep, since its bonds change only over high barriers.", "The groups are judged by their atoms' distances, and leave out bonds to metals.", "A label such as C1 counts that element's sites, in the structure's order.", "The formation energy is relative to graphite, H₂ molecules, O₂ molecules, N₂ molecules, orthorhombic S₈ and solid I₂.", "Our list of phases has no other structure of this formula, so none was compared.", "In a crystal of molecules, the gap in r²SCAN+rVV10 was typically 35 to 45% narrower than by G₀W₀ in our tests."], "structure": {"cell": {"a": 5.474, "b": 7.95, "c": 11.859, "alpha": 82.61, "beta": 84.59, "gamma": 89.27}, "sites": [["C", "2i", 0.0028, 0.1203, 0.1439], ["C", "2i", 0.0473, 0.2155, 0.7556], ["C", "2i", 0.1402, 0.8297, 0.1578], ["C", "2i", 0.1421, 0.204, 0.4217], ["C", "2i", 0.1656, 0.9978, 0.1088], ["C", "2i", 0.1882, 0.9248, 0.7724], ["C", "2i", 0.2122, 0.0917, 0.722], ["C", "2i", 0.2688, 0.3571, 0.3537], ["H", "2i", 0.024, 0.2509, 0.105], ["H", "2i", 0.1867, 0.9634, 0.4595], ["H", "2i", 0.1825, 0.5698, 0.4391], ["H", "2i", 0.3162, 0.8299, 0.7455], ["H", "2i", 0.3108, 0.0335, 0.0419], ["H", "2i", 0.2835, 0.3368, 0.2638], ["H", "2i", 0.3596, 0.1283, 0.6564], ["H", "2i", 0.4552, 0.3622, 0.3783], ["O", "2i", 0.0617, 0.792, 0.5253], ["O", "2i", 0.1304, 0.5376, 0.7714], ["O", "2i", 0.2746, 0.0664, 0.4162], ["O", "2i", 0.2962, 0.4125, 0.5987], ["N", "2i", 0.1537, 0.518, 0.3674], ["S", "2i", 0.1, 0.4259, 0.6875], ["I", "2i", 0.3932, 0.6571, 0.0934]], "relaxed_in": "r²SCAN+rVV10", "before_relaxation": {"source": "a measured one from the Crystallography Open Database", "space_group": "P-1", "cell": {"a": 5.588, "b": 8.014, "c": 12.358, "alpha": 80.92, "beta": 83.4, "gamma": 88.04}, "sites": [["C", "2i", 0.0056, 0.1169, 0.1426], ["C", "2i", 0.0418, 0.2165, 0.7568], ["C", "2i", 0.1418, 0.827, 0.1591], ["C", "2i", 0.145, 0.2054, 0.423], ["C", "2i", 0.1648, 0.9943, 0.1093], ["C", "2i", 0.1787, 0.9265, 0.7758], ["C", "2i", 0.2032, 0.0926, 0.7254], ["C", "2i", 0.271, 0.3583, 0.3567], ["H", "2i", 0.0237, 0.2289, 0.1095], ["H", "2i", 0.202, 0.9862, 0.4507], ["H", "2i", 0.2136, 0.5855, 0.4045], ["H", "2i", 0.2874, 0.8442, 0.7543], ["H", "2i", 0.2884, 0.0241, 0.0531], ["H", "2i", 0.2878, 0.3452, 0.2795], ["H", "2i", 0.3287, 0.1217, 0.67], ["H", "2i", 0.4319, 0.3611, 0.3786], ["O", "2i", 0.0522, 0.7909, 0.525], ["O", "2i", 0.1165, 0.5362, 0.7649], ["O", "2i", 0.276, 0.068, 0.4163], ["O", "2i", 0.2874, 0.4121, 0.6022], ["N", "2i", 0.1522, 0.5182, 0.3678], ["S", "2i", 0.0929, 0.4259, 0.6866], ["I", "2i", 0.3941, 0.6559, 0.0982]]}}, "values": {"formation_energy_eV_per_atom": -0.33, "energy_above_hull_meV_per_atom": 259, "cohesive_energy_eV_per_atom": 4.73, "band_gap_eV": 3.72, "gap_is_direct": true, "least_direct_gap_eV": 3.72, "density_g_per_cm3": 2.22, "volume_Å3_per_atom": 11.08, "magnetic_order": "none", "formation_energy_with_spin_orbit_eV_per_atom": -0.33, "band_gap_with_spin_orbit_eV": 3.62, "least_direct_gap_with_spin_orbit_eV": 3.62, "covalent_groups_of_non_metals_per_formula_unit": {"C8H8INO4S": 1}, "dimensions_of_bonding": 0, "is_polar": false, "nearest_neighbours_Å": {"H–O": 1.01, "H–N": 1.02, "C–H": 1.08, "C–O": 1.23, "C–C": 1.39, "O–S": 1.44, "C–I": 2.1}, "neighbours": {"C1, C5, C6 and C7": "1 H at 1.08 Å and 2 C at 1.39 to 1.40 Å (C–C–C 120 to 121°)", "C2": "2 C at 1.40 Å (119° apart) and 1 S at 1.78 Å", "C3": "2 C at 1.39 and 1.40 Å (120° apart) and 1 I at 2.10 Å", "C4": "2 O at 1.23 and 1.31 Å (124° apart) and 1 C at 1.51 Å", "C8": "2 H at 1.09 Å (107° apart), 1 N at 1.44 Å and 1 C at 1.51 Å (N–C–C 116°)", "H1, H4, H5, H6, H7 and H8": "1 C at 1.08 to 1.09 Å", "H2": "1 O at 1.01 Å, facing 1 O at 1.61 Å (O–H···O 176°)", "H3": "1 N at 1.02 Å, facing 1 O at 2.22 Å (N–H···O 139°)", "O1": "1 C at 1.23 Å", "O2 and O4": "1 S at 1.44 Å", "O3": "1 H at 1.01 Å and 1 C at 1.31 Å", "N": "1 H at 1.02 Å, 1 C at 1.44 Å and 1 S at 1.62 Å (C–N–S 122°)", "S": "2 O at 1.44 Å (119° apart), 1 N at 1.62 Å and 1 C at 1.78 Å", "I": "1 C at 2.10 Å"}, "lowest_mixture_of_other_formulas": [{"formula": "C", "share_of_atoms": 0.304}, {"formula": "H2O", "space_group": "R-3", "share_of_atoms": 0.261, "formation_energy_eV_per_atom": -1.067, "structure_is_from": "the Materials Project"}, {"formula": "NH4I", "space_group": "P4/nmm", "share_of_atoms": 0.261, "formation_energy_eV_per_atom": -0.499, "structure_is_from": "the Materials Project"}, {"formula": "CO2", "space_group": "Pa-3", "share_of_atoms": 0.13, "formation_energy_eV_per_atom": -1.384, "structure_is_from": "the Materials Project"}, {"formula": "S", "share_of_atoms": 0.043}], "energy_above_that_mixture_meV_per_atom": 259}, "measured": ["Measured at an unlisted temperature: a = 5.588 Å, b = 8.014 Å, c = 12.358 Å, α = 80.92°, β = 83.40° and γ = 88.04° (Arshad et al., Acta Crystallographica E, 2009; COD 2221194). The relaxed volume is 6.1% smaller. In the measured cell, the relaxed fractional coordinates put every atom but H within 0.12 Å of its measured place, and every H within 0.45 Å. A measured place of H is often rough, above all where it was found with X-rays, which hardly see H and put it too near the atom that it is bonded to.", "Measured: volume 11.80 Å³/atom (296 K, diffraction)."], "notes_on_the_results": {"notes": ["DFT reaches this structure both by itself and after a learned potential has taken the relaxation's first steps. No distortion of lower symmetry was looked for, except any that an order of spins or orbitals brings, so the crystal may be unstable against one.", "Its volume ends 6% smaller than in the measured structure from which it began. The calculation leaves out thermal and zero-point expansion.", "The strongest bonds, judged by their lengths, form separate C₈H₈O₄NSI groups, and the shortest contact between those is H–O at 1.61 Å. Between atoms other than H it is O–O at 2.62 Å.", "No moments survive from a start with parallel spins.", "The band gap is direct, at the zone-boundary point k = (0.5, 0, 0). The valence bands are as high at the zone-boundary point k = (0.5, 0.5, 0.5), to within 0.01 eV. Here k is in the reciprocal axes of the conventional cell."]}, "run_times": {"relaxation_and_ground_state": ["The learned potential PET-MAD, first guess at the structure, which DFT may not use (46 atoms): 20 s on 4 vCPUs (Intel Xeon).", "r²SCAN+rVV10 single point, 3 runs (46 atoms): from 5 s (12 k-points) to 12 s (20 k-points, spin-polarised) on 16 vCPUs (AMD EPYC), summing to 26 s.", "r²SCAN+rVV10 relaxation, 4 runs (46 atoms): from 6 s (20 k-points, 2 steps) to 27 s (12 k-points, 12 steps) on 16 vCPUs, summing to 82 s.", "r²SCAN+rVV10 single point with band energies, 2 runs (46 atoms, 20 k-points): 9 s (bands at 29 k-points) and 20 s (bands at 105 k-points) on 16 vCPUs (AMD EPYC).", "r²SCAN+rVV10+SOC single point with band energies (46 atoms, 12 k-points, bands at 11 k-points): 15 s on 16 vCPUs (AMD EPYC).", "Together these used 42 vCPU-minutes."]}}